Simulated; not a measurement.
{"formula": "Sr3ZnSi2", "space_group": "P2_1/c", "property": "refractive index and optical absorption", "method": {"name": "r²SCAN by independent particles, moved to HSE06's gap, without excitons, local fields, phonons or spin–orbit coupling", "program": "dft", "known_error": "In our tests on 54 crystals with direct gaps over 1.2 eV, it missed the refractive index measured below the gap by 3% on average, while Abbe numbers were about a quarter too high, and absorption near the edge was often only half the measured."}, "notes": ["The onsets share the error of HSE06's gap. In our tests on 150 semiconductors to which it gave 1 to 4 eV, HSE06 missed the measured gap by 0.3 eV on average, and was up to about 1 eV too narrow in ionic ones."], "values": {"refractive_index_at_long_wavelengths": 3.4, "electronic_permittivity": 11.5, "refractive_index_at_589_nm": 3.57, "refractive_index_at_589_nm_by_polarisation": {"at 8° from a": 3.44, "along b": 3.59, "nearly perpendicular to the ab plane": 3.69}, "birefringence_at_long_wavelengths": 0.591, "birefringence_at_589_nm": 0.258, "abbe_number": null, "onset_of_direct_absorption_at_1_per_μm_eV": 1.11, "onset_above_band_gap_eV": 0.08, "onset_of_direct_absorption_at_10_per_μm_eV": 1.28, "direct_absorption_at_589_nm_per_μm": 35, "efficiency_of_an_ideal_solar_cell_0.5_μm_thick_by_direct_absorption_percent": 30.2}, "structure": {"cell": {"a": 7.797, "b": 10.721, "c": 10.037, "beta": 109.55}, "sites": [["Sr", "4e", 0.2131, 0.2252, 0.3099], ["Sr", "4e", 0.2601, 0.56, 0.5251], ["Sr", "4e", 0.2849, 0.5321, 0.1116], ["Zn", "4e", 0.2695, 0.6807, 0.8224], ["Si", "4e", 0.0365, 0.5392, 0.7675], ["Si", "4e", 0.4681, 0.2079, 0.1221]], "relaxed_in": "r²SCAN", "starting_structure": "a calculated one from the Alexandria database"}, "ground_state": {"method": "r²SCAN", "program": "dft", "energy_above_hull_meV_per_atom": 80, "magnetic_order": "none"}, "notes_on_the_results": {"notes": ["Every transition is moved up by 0.21 eV, which makes the least direct gap 1.03 eV, as in HSE06. That is also its band gap.", "The transition across r²SCAN's least direct gap, at Γ, is weak: its Kane energy 2|p|²/m is 0.07 eV, as a mean over polarisations. The first transition at that point whose mean Kane energy is 1 eV or more lies 1.25 eV higher.", "Some polarisation reaches 1 per μm at 1.06 eV, and at 1.22 eV all of them do, a spread of 0.17 eV. The first polarisation lies at 3° from c and the last at 5° from c, 2° apart.", "Up to 8 eV, the mean ε₂, smoothed by 0.1 eV, has a peak of 14 at 2.6 eV.", "Light of 589 nm lies above the direct gap, so the index there is the real part of a complex one, which we haven't tested and which can change fast with the wavelength. The mean index doesn't rise from 656 nm to 486, where it is 3.62 and 3.33, so it has no Abbe number.", "Sunlight (AM1.5G) offers 46.6 mA/cm² above the band gap of 1.03 eV, of which a film 500 nm thick on a mirror, with no reflection at its front, absorbs 44.4. With only the radiative loss of a perfect absorber with that gap, a film's efficiency would be 30.2%.", "The remaining notes are on the crystal's structure and ground state.", "At its size, the gap in r²SCAN is typically 20 to 40% too narrow, by our tests, and can be under half the real one."]}, "run_times": {"this_property": ["HSE06 single point with band energies (24 atoms, 12 k-points, bands at 7 k-points): 38 s on 32 vCPUs (AMD EPYC).", "r²SCAN single point with independent-particle optics (24 atoms, 48 k-points, 24-point k-mesh for the optics, 296 bands, k·p interpolation between the k-points): 70 s on 16 vCPUs (AMD EPYC).", "r²SCAN single point with independent-particle optics (24 atoms, 48 k-points, 1 k-point for the optics, 99 empty bands): 33 s on 16 vCPUs (AMD EPYC).", "Together these used 48 vCPU-minutes."]}}